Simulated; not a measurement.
{"formula": "Au8Sn", "space_group": "Immm", "property": "Bader charges", "method": {"name": "r²SCAN, with Bader's analysis of the density", "program": "our DFT code", "known_error": "In our tests on over 100 crystals, our DFT code's and VASP's mean charges of an element differed by 0.01 e in the median, and by about 0.3 e at most, in perchlorates, where our DFT code's match a calculation with all the electrons."}, "notes": ["Sites are numbered by element in the order of the structure's list, and are given only where an element's atoms differ by 0.05 e or more.", "A Bader charge is not an oxidation state: in a salt it's usually smaller, and in an alloy it also counts how the atoms share the space.", "Our own script averages the atoms' charges, and gives any maximum of the density on a bond between two like atoms of a non-metal or metalloid to those atoms.", "Electrons between the atoms, as in an electride, count as an atom's unless the density has a maximum there.", "The values leave out spin–orbit coupling."], "values": {"mean_charges_e": {"Au": -0.11, "Sn": 0.88}, "charges_of_unlike_sites_e": {"Au1": -0.08, "Au2": -0.07, "Au3": -0.14}, "mean_basin_volumes_Å3": {"Au": 18.3, "Sn": 16.6}}, "structure": {"cell": {"a": 4.193, "b": 8.789, "c": 8.847}, "sites": [["Au", "4g", 0, 0.3347, 0], ["Au", "4i", 0, 0, 0.335], ["Au", "8l", 0, 0.3318, 0.3319], ["Sn", "2a", 0, 0, 0]], "relaxed_in": "r²SCAN", "starting_structure": "a calculated one from the Alexandria database"}, "ground_state": {"method": "r²SCAN", "program": "our DFT code", "energy_above_hull_meV_per_atom": 41, "magnetic_order": "none"}, "notes_on_the_results": {"notes": ["The remaining notes are on the crystal's structure and ground state.", "The crystal's structure is within 0.1 Å of space group I4/mmm."]}, "run_times": {"this_property": ["Our DFT code, r²SCAN single point with Bader charges (9 atoms, 576 k-points): 30 s on 4 vCPUs (AMD EPYC)."]}}